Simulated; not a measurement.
{"formula": "Ca3Au2Sn4", "space_group": "C2/m", "property": "plasma frequency and Fermi velocity", "method": {"name": "r²SCAN", "program": "The DFT code and BoltzTraP2 26.3.1", "known_error": "In our tests on 28 metals, its plasma frequencies missed the measured ones by 13% in the median and were mostly too high, most of all in the magnets Fe and FeSn, at 1.7 and 2.6 times the measured."}, "notes": ["BoltzTraP2 interpolated the bands from 2017 irreducible k-points. The sums over the Fermi surface are at 300 K, without spin–orbit coupling. The plasma frequency is Drude's, unscreened. All electrons are taken to have one mean free path λ, which isn't calculated. Correlations that make electrons heavier are left out."], "values": {"plasma_frequency_eV": 3.66, "rms_fermi_velocity_1e5_m_per_s": 6.04, "resistivity_times_mean_free_path_1e-16_ohm_m2": 23.7, "lowest_plasma_frequency_eV": 2.91, "highest_plasma_frequency_eV": 4.03, "resistivity_times_mean_free_path_along_best_axis_1e-16_ohm_m2": 19.9, "resistivity_times_mean_free_path_along_worst_axis_1e-16_ohm_m2": 34.5}, "structure": {"cell": {"a": 11.304, "b": 4.852, "c": 9.102, "beta": 113.66}, "sites": [["Ca", "2a", 0, 0, 0], ["Ca", "4i", 0.3205, 0, 0.3588], ["Au", "4i", 0.4065, 0, 0.7288], ["Sn", "4i", 0.0202, 0, 0.3517], ["Sn", "4i", 0.2714, 0, 0.9214]], "relaxed_in": "r²SCAN", "starting_structure": "a calculated one from the Alexandria database"}, "ground_state": {"method": "r²SCAN", "program": "dft", "energy_above_hull_meV_per_atom": 86, "magnetic_order": "none"}, "notes_on_the_results": {"notes": ["The plasma frequency is 4.03 eV along b, 3.93 at 2° from a and 2.91 at 2° from the normal to the ab plane, with a root mean square of 3.66. On their own k-mesh, these sums have 0.36 states per eV and atom at the Fermi level.", "The resistivity times λ is 19.9 × 10⁻¹⁶ Ω m² along a, 21.1 along b and 34.5 normal to the ab plane, with a harmonic mean of 23.7."]}, "run_times": {"this_property": ["r²SCAN single point with band energies, 8 runs (9 atoms, 192 k-points): from 14 s (bands at 104 k-points) to 37 s (bands at 320 k-points) on 16 vCPUs (AMD EPYC), summing to 3.2 min.", "BoltzTraP2, band interpolation and Boltzmann transport, 4 runs (9 atoms, 5 bands): from 3 s (104 irreducible k-points) to 20 s (2,017 irreducible k-points) on 4 vCPUs (AMD EPYC), summing to 32 s.", "Together these used 54 vCPU-minutes."]}}